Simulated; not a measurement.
{"material": "amorphous Al₅₈Y₃₀Hf₁₂ oxynitride with 24% N", "family": "amorphous high-κ oxides", "design": {"base": "Al", "second": "Hf", "second_percent": 12, "third": "Y", "third_percent": 30, "fourth": null, "fourth_percent": 0, "nitrogen": 24}, "nominal_atomic_percent": {"Al": 24.24, "Hf": 5.01, "N": 13.97, "O": 44.24, "Y": 12.54}, "method": "One cell of this glass, which learned potentials quenched from the melt and DFT then relaxed. One cell's values scatter about the glass's. Springs kept the hot anions from pairing. So fast a quench leaves more disorder than a real glass has, and the composition may really crystallise or unmix. VASP then calculated the cells in r²SCAN+rVV10 at one k-point, without spin. A cell counts as relaxed if no force is over 0.15 eV/Å. A learned potential proposes how the ions follow a strain or a field, and directions in which it slides are pinned. That can leave one cell's modulus a fifth too high. The moduli are Voigt's averages, an upper bound. Neighbours are counted within 1.32 times the cation's usual distance to its three nearest anions, and their means are over the cations. The mean bond length averages each kind of bond's median. The formation energy is from the elements' crystals and molecules, whose runs had their own cutoff and k-meshes, with no correction. The electrons' responses are plain r²SCAN's. The spectrum is of independent electrons on a finer mesh, with the empty bands raised by HSE06's shift. Tauc's line is fitted where α is 30,000 to 200,000 per cm, and no gap is given where it ends well below the cells' lowest transitions. The index is at 633 nm, from ε∞ in a finite field, with that spectrum's dispersion.", "check_against_measurements": {"summary": "Against measurements on dense films and bulk glasses of oxides and oxynitrides, this method's mean error, and its root-mean-square error in a change, were: density 1% low and 5% (45 cases); Young's modulus 18% low and 21% (29 cases); index 1% high and 3% (34 cases); dielectric constant κ 3% low and 37% (76 cases); Tauc gap 13% low and 23% (31 cases, and 1 with no value). Over amorphous materials of all sorts, they were 1% high and 2% for 50 bond lengths, and 1% high and 13% for 53 coordination numbers. No formation energy or thermal conductivity was compared.", "properties": {"density": {"bar": "met", "least_change_taken_as_resolved": "12%"}, "Young's modulus": {"bar": "missed, with an error in a change of 21% (23% among films), against a bar of 11% and 64% for predicting no change", "least_change_taken_as_resolved": "26%"}, "refractive index": {"bar": "missed, with an error in a change of 4.1% among films, against a bar of 3.5% and 19% for predicting no change", "least_change_taken_as_resolved": "7%"}, "dielectric constant κ": {"bar": "missed, with an error in a change of 37% (45% among films), against a bar of 15% and 90% for predicting no change", "least_change_taken_as_resolved": "57%"}, "Tauc gap": {"bar": "missed, with an error in a change of 23%, against a bar of 9% and 39% for predicting no change", "least_change_taken_as_resolved": "26%"}, "mean bond length": {"bar": "missed, with an error in a change of 2.7% among films, against a bar of 2% and 22% for predicting no change", "least_change_taken_as_resolved": "4%"}, "mean coordination number": {"bar": "missed, with an error in a change of 13% (15% among films), against a bar of 10% and 69% for predicting no change", "least_change_taken_as_resolved": "17%"}}}, "atoms_in_the_cell": {"Al": 25, "Hf": 5, "N": 14, "O": 46, "Y": 13}, "density_g_per_cm3": 4.736, "youngs_modulus_gpa": 149.975, "mean_coordination": 5.093, "mean_bond_length_angstrom": 2.066, "formation_energy_ev_per_atom": -3.004, "static_dielectric_constant": 14.509, "refractive_index": 1.958, "tauc_gap_ev": 4.575, "bulk_modulus_gpa": 113.685, "shear_modulus_gpa": 58.578, "electronic_dielectric_constant": 3.715, "hse06_gap_between_levels_at_gamma_ev": 4.173, "failures": [], "structure_from_the_learned_potential": {"cubic_cell_side_angstrom": 10.863, "positions_angstrom": {"Al": [[5.622, 8.305, 1.056], [9.4, 9.861, 4.549], [5.755, 3.449, 1.679], [3.292, 5.438, 8.644], [7.98, 6.746, 0.064], [10.376, 5.997, 1.853], [8.524, 2.847, 9.249], [8.014, 3.344, 5.399], [10.45, 8.079, 10.65], [3.924, 10.263, 4.579], [6.13, 2.451, 7.29], [6.785, 0.733, 4.823], [10.335, 9.516, 6.877], [4.1, 9.771, 9.665], [10.255, 10.772, 1.727], [8.877, 5.729, 8.675], [2.212, 1.493, 1.66], [6.072, 4.453, 9.581], [3.404, 4.509, 0.923], [1.945, 5.667, 6.041], [7.387, 6.024, 2.719], [5.254, 0.462, 2.238], [5.37, 10.787, 7.432], [3.192, 9.335, 1.799], [8.655, 0.759, 7.227]], "Hf": [[3.917, 8.009, 6.882], [6.28, 5.76, 6.642], [0.734, 0.946, 4.513], [2.312, 7.251, 10.838], [9.413, 6.413, 5.295]], "N": [[5.914, 1.726, 1.095], [10.768, 10.224, 3.391], [10.127, 8.377, 5.465], [8.703, 6.554, 1.621], [8.29, 6.111, 7.034], [6.662, 2.832, 9.037], [5.058, 0.803, 4.054], [2.487, 7.313, 5.604], [6.24, 3.78, 5.999], [3.814, 8.81, 3.447], [3.982, 8.596, 0.252], [5.837, 10.46, 9.297], [6.861, 0.818, 6.684], [0.586, 1.111, 0.937]], "O": [[9.176, 7.276, 9.611], [3.49, 0.245, 1.714], [9.769, 4.24, 8.999], [4.482, 1.611, 7.523], [5.195, 6.786, 5.312], [10.697, 4.237, 1.827], [8.842, 9.768, 7.752], [8.956, 2.659, 6.816], [9.911, 0.219, 5.868], [7.667, 6.829, 4.292], [9.843, 9.667, 0.298], [1.476, 2.247, 5.977], [6.826, 7.998, 10.708], [7.682, 10.084, 4.414], [7.465, 5.471, 9.809], [5.05, 9.612, 5.873], [2.909, 6.043, 1.661], [2.241, 4.712, 7.488], [6.081, 9.772, 1.935], [2.353, 10.646, 5.25], [5.002, 5.048, 8.31], [3.164, 7.186, 8.651], [0.804, 10.188, 7.714], [9.027, 1.149, 8.968], [8.873, 2.72, 0.128], [2.968, 0.312, 9.812], [1.073, 8.58, 9.879], [10.384, 2.293, 3.84], [9.009, 4.49, 4.44], [4.343, 3.962, 2.631], [5.075, 4.222, 0.158], [3.731, 9.776, 7.877], [0.107, 6.398, 3.484], [2.156, 2.062, 3.358], [7.653, 2.104, 4.204], [7.081, 4.332, 2.325], [2.655, 4.706, 4.685], [0.999, 2.077, 8.87], [0.218, 5.237, 5.937], [5.767, 7.535, 7.67], [1.642, 8.545, 1.684], [2.639, 5.167, 10.237], [8.673, 0.641, 1.888], [0.333, 6.602, 0.43], [2.725, 2.868, 0.645], [5.859, 6.995, 2.323]], "Y": [[7.257, 8.655, 8.659], [0.592, 4.127, 3.899], [6.204, 8.539, 4.057], [1.177, 8.364, 3.952], [7.663, 0.616, 0.03], [0.585, 10.788, 9.832], [0.372, 3.151, 10.79], [3.802, 6.399, 3.623], [2.365, 0.772, 7.44], [8.782, 2.785, 2.418], [0.222, 3.41, 7.317], [4.579, 1.815, 10.092], [3.938, 2.864, 4.507]]}}, "structure_relaxed_by_dft": {"cubic_cell_side_angstrom": 10.862, "positions_angstrom": {"Al": [[5.611, 8.29, 1.079], [9.385, 9.871, 4.532], [5.729, 3.443, 1.661], [3.324, 5.441, 8.623], [7.979, 6.732, 0.14], [10.372, 5.998, 1.874], [8.518, 2.858, 9.276], [8.055, 3.332, 5.37], [10.469, 8.089, 10.648], [3.91, 10.271, 4.566], [6.145, 2.475, 7.27], [6.78, 0.728, 4.819], [10.33, 9.507, 6.87], [4.107, 9.761, 9.658], [10.254, 10.772, 1.719], [8.896, 5.734, 8.73], [2.203, 1.495, 1.642], [6.067, 4.481, 9.545], [3.401, 4.506, 0.904], [1.93, 5.678, 6.045], [7.346, 5.965, 2.813], [5.238, 0.465, 2.228], [5.382, 10.782, 7.427], [3.172, 9.335, 1.786], [8.67, 0.776, 7.22]], "Hf": [[3.937, 7.992, 6.863], [6.403, 5.833, 6.496], [0.711, 0.943, 4.526], [2.314, 7.244, 10.814], [9.446, 6.392, 5.301]], "N": [[5.901, 1.722, 1.08], [10.769, 10.228, 3.387], [10.093, 8.377, 5.441], [8.672, 6.547, 1.738], [8.392, 6.098, 7.059], [6.67, 2.847, 9.021], [5.054, 0.807, 4.043], [2.438, 7.338, 5.627], [6.309, 3.819, 5.997], [3.776, 8.805, 3.441], [3.978, 8.586, 0.256], [5.846, 10.469, 9.307], [6.869, 0.821, 6.681], [0.571, 1.119, 0.93]], "O": [[9.176, 7.268, 9.681], [3.475, 0.242, 1.711], [9.775, 4.226, 9.029], [4.501, 1.624, 7.506], [5.078, 6.823, 5.331], [10.701, 4.242, 1.816], [8.86, 9.778, 7.78], [8.999, 2.641, 6.769], [9.909, 0.207, 5.86], [7.508, 6.653, 4.491], [9.845, 9.668, 0.288], [1.483, 2.26, 5.969], [6.83, 7.989, 10.751], [7.661, 10.057, 4.425], [7.475, 5.47, 9.848], [5.033, 9.622, 5.854], [2.892, 6.035, 1.641], [2.229, 4.735, 7.492], [6.049, 9.763, 1.949], [2.358, 10.68, 5.244], [5.026, 5.075, 8.261], [3.217, 7.195, 8.648], [0.805, 10.208, 7.687], [9.05, 1.178, 8.956], [8.861, 2.712, 0.143], [2.967, 0.302, 9.793], [1.072, 8.561, 9.834], [10.375, 2.293, 3.837], [9.029, 4.491, 4.391], [4.304, 3.944, 2.604], [5.072, 4.236, 0.138], [3.769, 9.775, 7.869], [0.134, 6.393, 3.493], [2.13, 2.059, 3.339], [7.666, 2.082, 4.199], [7.045, 4.3, 2.356], [2.65, 4.711, 4.694], [1.026, 2.08, 8.865], [0.214, 5.22, 5.927], [5.859, 7.548, 7.616], [1.623, 8.556, 1.656], [2.649, 5.171, 10.215], [8.668, 0.628, 1.89], [0.323, 6.61, 0.45], [2.718, 2.866, 0.625], [5.849, 6.981, 2.362]], "Y": [[7.274, 8.662, 8.705], [0.598, 4.113, 3.887], [6.16, 8.534, 4.072], [1.174, 8.37, 3.945], [7.666, 0.61, 0.03], [0.582, 10.797, 9.806], [0.377, 3.158, 10.78], [3.763, 6.393, 3.611], [2.382, 0.774, 7.436], [8.782, 2.784, 2.402], [0.225, 3.413, 7.324], [4.587, 1.816, 10.061], [3.888, 2.851, 4.5]]}}, "run_times": ["melt and quench on the learned potential PET-MAD-S 1.6 (with VASP's single points, to correct its pressure), 6 runs (98 to 103 atoms): 7,004 to 12,800 s each on 4 vCPUs (AMD EPYC).", "r²SCAN+rVV10 relaxation in VASP, 6 runs (98 to 103 atoms): 377 to 837 s each on 16 vCPUs (AMD EPYC, Intel Xeon).", "r²SCAN response to a field in VASP, 4 runs (98 to 103 atoms): 1,336 to 2,513 s each on 16 vCPUs (AMD EPYC).", "r²SCAN+rVV10 force constants in VASP, 4 runs (98 to 103 atoms): 565 to 815 s each on 16 vCPUs (AMD EPYC).", "r²SCAN+rVV10 elastic constants in VASP, 6 runs (98 to 103 atoms): 701 to 1,099 s each on 16 vCPUs (AMD EPYC, Intel Xeon).", "HSE06 levels in VASP, 4 runs (98 to 103 atoms): 195 to 251 s each on 16 vCPUs (AMD EPYC).", "r²SCAN optical spectrum in VASP, 4 runs (98 to 103 atoms): 604 to 1,033 s each on 16 vCPUs (AMD EPYC, Intel Xeon)."]}